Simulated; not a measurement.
{"formula": "Sr2CoTaO6", "space_group": "Fm-3m", "property": "relaxed structure and formation energy", "method": {"name": "r²SCAN+U (U = 2.3 eV on Co)", "program": "dft", "known_error": "On oxides and halides with a U in our tests, it missed measured formation enthalpies by 0.03 eV per atom and volumes by 1% on average. Its competing phases and elements may have used any of our builds. Put on one zero, their energies agreed within 0.13 meV per atom in nine of ten, but about one magnetic run in fifty ended in another state."}, "notes": ["A learned potential took the relaxation's first steps, and DFT finished it. No distortion of lower symmetry was looked for, except any that an order of spins or orbitals brings, so the crystal may be unstable against one.", "The values with spin–orbit coupling rest on a further run, with no atom moved. All the others leave it out.", "The hull is built from a list of measured and predicted phases of these elements, in the same method. Most of those were relaxed by a learned potential and then loosely by DFT, which in a few left the potential's cell as it was.", "The energies of the metals with a U, and of O₂, F₂ and Cl₂, each have a shift that is fitted to measured formation enthalpies.", "The formation energy is relative to fcc Sr (ferromagnetic in r²SCAN, unlike the real metal; the moments lower that metal by about 8 meV per Sr atom), Co's fitted energy, bcc Ta and O₂'s fitted energy.", "In a compound of low-spin Fe, Co or Ni without moments, the gap in r²SCAN+U can be too wide as well as too narrow."], "structure": {"cell": {"a": 7.773}, "sites": [["Sr", "8c", 0.25, 0.25, 0.25], ["Co", "4a", 0, 0, 0], ["Ta", "4b", 0.5, 0.5, 0.5], ["O", "24e", 0.2464, 0, 0]], "relaxed_in": "r²SCAN+U (U = 2.3 eV on Co)", "before_relaxation": {"source": "a calculated one from the Open Quantum Materials Database", "space_group": "Fm-3m", "cell": {"a": 7.911}, "sites": [["Sr", "8c", 0.25, 0.25, 0.25], ["Co", "4a", 0, 0, 0], ["Ta", "4b", 0.5, 0.5, 0.5], ["O", "24e", 0.2497, 0, 0]]}}, "values": {"formation_energy_eV_per_atom": -2.87, "energy_above_hull_meV_per_atom": 0, "band_gap_eV": 2.6, "gap_is_direct": true, "least_direct_gap_eV": 2.6, "density_g_per_cm3": 7.23, "volume_Å3_per_atom": 11.74, "magnetic_order": "none", "formation_energy_with_spin_orbit_eV_per_atom": -2.869, "band_gap_with_spin_orbit_eV": 2.57, "least_direct_gap_with_spin_orbit_eV": 2.57, "dimensions_of_bonding": 3, "is_polar": false, "nearest_neighbours_Å": {"Co–O": 1.92, "Ta–O": 1.97, "Sr–O": 2.75}, "neighbours": {"Sr": "12 O at 2.75 Å [SrO₁₂ cuboctahedron]", "Co": "6 O at 1.92 Å [CoO₆ octahedron]", "Ta": "6 O at 1.97 Å [TaO₆ octahedron]", "O": "1 Co at 1.92 Å, 1 Ta at 1.97 Å (Co–O–Ta 180°) and 4 Sr at 2.75 Å"}, "shortest_distances_of_other_pairs_Å": {"Sr–Co": 3.37, "Sr–Ta": 3.37, "Sr–Sr": 3.89, "Co–Ta": 3.89}, "lowest_mixture_of_other_formulas": [{"formula": "Sr5Ta4O15", "space_group": "P-3c1", "share_of_atoms": 0.533, "formation_energy_eV_per_atom": -3.421, "structure_is_from": "the Materials Project"}, {"formula": "SrCo2O4", "space_group": "Pmmn", "share_of_atoms": 0.311, "formation_energy_eV_per_atom": -1.83, "structure_is_by_analogy": true}, {"formula": "Sr4CoTaO8", "space_group": "Cmmm", "share_of_atoms": 0.156, "formation_energy_eV_per_atom": -2.949, "structure_is_by_analogy": true}], "energy_above_that_mixture_meV_per_atom": -17}, "notes_on_the_results": {"notes": ["Through its 12 O, Sr shares faces with 6 Sr, 4 Co and 4 Ta, and corners with 12 Sr. Through its 6 O, Co shares faces with 8 Sr, and corners with 6 Ta. Through its 6 O, Ta shares faces with 8 Sr, and corners with 6 Co.", "No other structure of this formula was found to lie lower.", "This is the lowest state found from four collinear starts. With the two compared states relaxed and with the full k-points, this state lies 256 meV per Co below parallel spins. Of the final runs with clear moments, the lowest is antiferromagnetic, with moments of up to 3.1 μB, and lies 181 meV per Co above the ground state.", "Occupations of the d shells' natural orbitals, out of 1 for each spin, with U = 2.3 eV on Co: Co, 0.99 × 3, 0.31 × 2 in both spins.", "A run that starts from free atoms' orbitals, with high parallel spins, ends instead in a metal with moments of 3.0 μB. That lies 120 meV per atom above the lowest state that a search of the orbitals finds, with both on a starting guess that a learned potential had relaxed and DFT hadn't.", "The band gap is direct, at X. The conduction bands are as low at Γ, to within 0.01 eV."]}, "run_times": {"relaxation_and_ground_state": ["r²SCAN+U single point, 2 runs (10 atoms, spin-polarised): 7 s (4×4×4 k-mesh) and 13 s (5×5×5 k-mesh) on 4 vCPUs (AMD EPYC).", "r²SCAN+U search for the lowest filling of the orbitals, 2 runs (10 atoms, spin-polarised, light settings): 77 s (16 k-points) and 2.4 min (3×3×3 k-mesh) on 4 vCPUs (AMD EPYC).", "r²SCAN+U single point, 13 runs: from 5 s (10 atoms, 4×4×4 k-mesh, light settings) to 36 s (20 atoms, 64 k-points, spin-polarised, light settings) on 4 vCPUs (AMD EPYC), summing to 3.3 min.", "r²SCAN+U single point (20 atoms, 192 k-points, spin-polarised): 28 s on 16 vCPUs (AMD EPYC).", "r²SCAN+U relaxation, 2 runs (10 atoms, 5×5×5 k-mesh): 10 s (4 steps) and 24 s (spin-polarised, 7 steps) on 4 vCPUs (AMD EPYC).", "r²SCAN+U relaxation, 3 runs (spin-polarised): from 11 s (10 atoms, 144 k-points, 5 steps) to 24 s (20 atoms, 32 k-points, 9 steps) on 16 vCPUs (AMD EPYC), summing to 47 s.", "r²SCAN+U single point with band energies, 2 runs (10 atoms, 7×7×7 k-mesh): 8 s (bands at 6 k-points) and 9 s (bands at 33 k-points) on 4 vCPUs (AMD EPYC).", "r²SCAN+U+SOC single point with band energies (10 atoms, 4×4×4 k-mesh, bands at 7 k-points): 22 s on 4 vCPUs (AMD EPYC).", "Together these used 54 vCPU-minutes."]}}